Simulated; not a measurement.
{"formula": "Sr2ZnSnO5", "space_group": "Cmc2_1", "property": "spin–orbit splittings at the band edges", "method": {"name": "r²SCAN with spin–orbit coupling", "program": "dft", "known_error": "In our tests on 11 semiconductors with no atom heavier than tellurium, r²SCAN's split-off energies were typically 5% under the measured ones (in Carrier and Wei, arXiv:cond-mat/0403409), while its gaps are usually too narrow, and its spin splittings have had only one test against measurement (Sakano et al., arXiv:1205.3005)."}, "notes": ["The bands, and so the gap, were made self-consistent with spin–orbit coupling, with no atom moved.", "Coordinates of k are in the reciprocal axes of the conventional cell.", "The remaining notes are on the crystal's structure and ground state.", "The gap of an oxide of Zn, Cd, In or tetravalent Sn in r²SCAN is often half the real one."], "structure": {"cell": {"a": 3.305, "b": 14.142, "c": 10.568}, "sites": [["Sr", "4a", 0, 0.1007, 0], ["Sr", "4a", 0, 0.1309, 0.3769], ["Zn", "4a", 0, 0.4608, 0.2296], ["Sn", "4a", 0, 0.2143, 0.6637], ["O", "4a", 0, 0.067, 0.6385], ["O", "4a", 0, 0.28, 0.033], ["O", "4a", 0, 0.3055, 0.2901], ["O", "4a", 0, 0.357, 0.6814], ["O", "4a", 0, 0.4971, 0.8982]], "relaxed_in": "r²SCAN", "starting_structure": "a calculated one from the Alexandria database"}, "values": {"r²SCAN_gap_without_the_coupling_eV": 2.36, "r²SCAN_gap_with_the_coupling_eV": 2.36, "valence_top_at": "zone-boundary point k = (0, 1, 0)", "conduction_bottom_at": "Γ", "valence_spin_splitting_meV": 0, "valence_spin_splitting_coefficient_α_eV_Å": 0.05, "conduction_spin_splitting_meV": 0, "conduction_spin_splitting_coefficient_α_eV_Å": "under 0.05"}, "ground_state": {"method": "r²SCAN", "program": "dft", "energy_above_hull_meV_per_atom": 67, "magnetic_order": "none"}, "notes_on_the_results": {"notes": ["Without the coupling, neither edge is a threefold level that lies clear of the other bands, so no split-off energy is given.", "Spins at the valence edge: the band's two branches lie within 1 meV of each other. Near the zone-boundary point k = (0, 1, 0) they part by 2αk, with a linear coefficient α of 0.05 eV Å along [1 0 0] and next to nothing across it. The spins keep mostly to one axis, along [0 1 0]. Their component along it makes up 100% of their squared length, with each direction of k weighted by its splitting squared. Rashba's pattern makes up 50% of the spins' squared length, with the same weights.", "Spins at the conduction edge: the band's two branches lie within 1 meV of each other. Near Γ they have no splitting that is linear in k, or one with a coefficient under 0.05 eV Å."]}, "run_times": {"this_property": ["r²SCAN+SOC single point with band energies (18 atoms, 81 k-points, with a search for the band edges over many further k-points): 69 s on 16 vCPUs (AMD EPYC)."]}}